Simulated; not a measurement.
{"formula": "LiBr", "space_group": "Fm-3m", "property": "electronic permittivity and Born charges", "method": {"name": "HSE06 perturbation theory, with the ions held, on the structure from r²SCAN", "program": "dft", "known_error": "In our tests of HSE06 on 19 crystals without moments, the electronic permittivity was typically 2% from the measured one, and at worst 35% too low."}, "notes": ["The indices and the reflectance, at normal incidence, hold well below the gap and above the vibrations, and the polarisability is by Clausius and Mossotti's relation.", "The structure's stability wasn't tested in HSE06.", "The remaining notes are on the crystal's structure and ground state.", "A real form can lie above another if it is made at high pressure or temperature. DFT can also misrank two forms, as r²SCAN puts rutile above anatase, and hcp Co above bcc.", "The gap of a halide in r²SCAN is typically 25 to 35% too narrow, by our tests."], "caution": "The crystal's structure or ground state is in some doubt; see the notes after the results.", "structure": {"cell": {"a": 5.48}, "sites": [["Li", "4a", 0, 0, 0], ["Br", "4b", 0.5, 0.5, 0.5]], "relaxed_in": "r²SCAN", "starting_structure": "a measured one from the Crystallography Open Database"}, "values": {"electronic_permittivity": 3.24, "refractive_index": 1.8, "principal_refractive_indices": [1.8, 1.8, 1.8], "birefringence": 0.0, "reflectance_below_the_gap": 0.082, "electronic_polarisability_Å3_per_formula_unit": 4.2, "electronic_permittivity_tensor": [[3.24, 0, 0], [0, 3.24, 0], [0, 0, 3.24]], "born_charges_e": [{"site": "Li", "mean": 1.25}, {"site": "Br", "mean": -1.25}]}, "measured": ["The measured electronic permittivity is 3.17 (quoted by Onishi and Fu, arXiv:2406.06783, 2024).", "The measured refractive index is 1.784, for light of 589 nm, by the immersion method (quoted by Li, Journal of Physical and Chemical Reference Data, 1976).", "An index that is measured with visible or near-infrared light lies above its long-wavelength limit, and the more so the nearer the light is to the gap.", "Measured: electronic permittivity 3.17.", "Measured: refractive index 1.784 (NaCl type, at 589 nm, 291 K).", "Measured: refractive index 1.784 (at 589 nm, 298 K).", "Measured: refractive index 1.784 (cubic, at 589 nm)."], "ground_state": {"method": "r²SCAN", "program": "dft", "energy_above_hull_meV_per_atom": 7, "magnetic_order": "none"}, "notes_on_the_results": {"notes": ["The remaining notes are on the crystal's structure and ground state.", "The crystal lies 7 meV per atom above another structure of this formula, one from the Materials Project in space group P6_3mc.", "The competing phase LiBr in space group P6_3mc has its ions in tetrahedra, and isn't the usual form, which is rock salt."]}, "run_times": {"this_property": ["HSE06 single point (2 atoms, 4×4×4 k-mesh): 2 s on 16 vCPUs (Intel Xeon).", "HSE06 DFPT permittivity and Born charges with their ground state (2 atoms, 4×4×4 k-mesh, further k-points of its own for the field's response): 13 s on 16 vCPUs (Intel Xeon).", "Together these used 4.0 vCPU-minutes."]}}